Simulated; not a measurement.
{"property": "adsorption energy beyond DFT", "adsorbate": "MeOH", "adsorbate_name": "methanol", "adsorbate_formula": "CH4O", "surface": "bare α-Al₂O₃(0001)", "series": ["Adsorption of water and the alcohols, ROH, on bare α-Al₂O₃(0001), changing the group R", "Adsorption of MeOH on bare oxides, changing the oxide", "Adsorption of MeOH on bare Al₂O₃, changing its form and face", "Adsorption of MeOH on α-Al₂O₃(0001), changing how the surface is ended"], "definition": "The energy of the slab with one adsorbate, less those of the relaxed clean slab and the free adsorbate, so that a negative one means binding. It has no zero-point, thermal or spin–orbit term.", "slab": "The slab was cut from the bulk crystal, with 4 Al–O₃–Al layers, of which the lowest is held. Its back is bare and relaxed. Its cell has 56 Al and 84 O, and one adsorbate on one side, which is 0.73 per nm².", "structures": "A value beyond DFT is from single points on r²SCAN+rVV10's lattice and structures, and not at its own minimum. The structure with the adsorbate is the lowest found in which it stays whole, from poses that learned potentials proposed. Its O is bonded to 1 Al of the surface.", "methods": {"RPA": "Exact exchange and the RPA's correlation on PBEsol's orbitals, with PAW, cutoffs of 570 eV for the orbitals and 200 eV for the response, and the DFT code's own corrections for that cutoff and for the mesh. It takes the whole slab, without spin, in a cell 22 Å high, with the Γ point, and the free adsorbate in a box. rSE adds renormalised single excitations.", "the functionals": "Plane-wave PAW DFT, with a dipole correction and Gaussian smearing of 0.01 eV, extrapolated to none. r²SCAN+rVV10 relaxed the slabs at a cutoff of 570 eV with the Γ point. rev-vdW-DF2, RPBE-D3, HSE06-D3 and ωB97M-V are self-consistent single points on those structures, at 510 eV (570 for ωB97M-V). D3 is the dftd3 library's, with zero damping for RPBE and Becke–Johnson damping for HSE06. The free adsorbate is in a box, at Γ. The DFT code's cutoffs are the middle of a smooth edge, and its single points have its search for lower electronic states. The slab's runs have no spin, and that with the adsorbate was tested for a magnetic state."}, "known_errors": {"beyond DFT": "Against 25 measured energies of small molecules on bare MgO, TiO₂ and ZnO, RPA+rSE erred by 0.15 eV (24%) on average, nearly all by binding too strongly, which met our marks; RPA erred by 0.09 eV (15%) on average, which met our marks; r²SCAN+rVV10 erred by 0.12 eV (20%) in the same cases. In 76 adsorptions on covalent faces, mostly weak ones (with a median of 0.4 eV), correcting a cluster to CCSD(T) moved RPA+rSE by 0.03 eV (6%) on average, and the RPA alone lay 0.09 eV (17%) from the result. In tests of convergence alone, a finer mesh or a higher response cutoff moved the RPA by 0.01 eV (1%) on average.", "the functionals": "Against 25 measured energies of small molecules on bare MgO, TiO₂ and ZnO, r²SCAN+rVV10 passed our check. It missed them by 0.12 eV on average (20% of their mean), always binding too strongly, and changes between like cases by 0.08 eV (23%). The other methods' errors in the energies were 9% in rev-vdW-DF2, 17% in RPBE-D3, 24% in HSE06-D3 and 19% in ωB97M-V. In 76 adsorptions of molecules on silicon and, less often, its oxide and nitride, mostly weak ones, the mean differences from our values corrected to CCSD(T) were 8% (0.05 eV) for r²SCAN+rVV10, 10% for rev-vdW-DF2, 12% for ωB97M-V, 15% for RPBE-D3 and 17% for HSE06-D3. In 70 random cases, two searches that were at least as thorough as this one differed by over 0.05 eV in five (by up to 1.2 eV, or about 50%), and in a sixth only one of them found a minimum with the molecule whole. So a lower structure is missed in a few per cent or more. In 25 cases, 1.3 to 2 times the area moved the energy by 0.02 eV on average (1%), and 0.19 at most. In 27 cases on nine crystalline faces, a slab half as thick again moved it by 0.01 eV on average (1%) and 0.08 at most, but on rutile TiO₂(110) the thickness moved it by up to 0.3 eV (12%)."}, "adsorption_energy_eV": {"RPA+rSE": -1.59, "RPA": -1.49, "r²SCAN+rVV10": -1.62, "rev-vdW-DF2": -1.46, "RPBE-D3": -1.37, "HSE06-D3": -1.6, "ωB97M-V": -1.61}, "agreement": "All the methods agree on the sign.", "parts_of_RPA+rSE_eV": {"without_correlation": -1.04, "RPA_correlation": -0.45, "single_excitations": -0.1}, "structure": {"about": "In Å, from the slab's nearest atom, with z along the outward normal.", "cell_ang": [[12.576, 0.0, 0.0], [-6.288, 10.891, 0.0], [0.0, 0.0, 24.0]], "adsorbate": ["C 1.48 -0.18 2.48", "O 0.30 0.38 1.84", "H 2.38 0.23 2.01", "H 1.44 0.05 3.54", "H 1.45 -1.25 2.31", "H 0.36 1.35 1.82"], "nearest_atoms_of_the_slab": ["Al 0.00 0.00 0.00", "O -0.28 1.64 -0.44", "O 1.54 -0.59 -0.46", "O 2.28 2.03 -0.39", "O 4.19 0.10 -0.42", "O -1.28 -1.05 -0.42", "Al 2.67 0.51 -1.29", "O 0.62 -3.01 -0.41", "O 3.18 -2.62 -0.42", "O 0.67 4.07 -0.41", "Al 0.88 2.57 -1.57", "Al 4.49 -1.56 -0.35", "Al -1.79 2.06 -1.29"]}, "run_times": ["the RPA on PBEsol's orbitals, in the DFT code, 2 runs (140 to 146 atoms): 65 to 66 s each on one H200.", "the RPA on PBEsol's orbitals, for the free adsorbate, in the DFT code (6 atoms): 19 s on one H100."]}